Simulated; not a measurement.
{"formula": "RbMgZnCl5", "space_group": "C2/c", "property": "effective masses", "method": {"name": "r²SCAN+rVV10 without spin–orbit coupling or phonons, as the bare bands' conductivity masses, averaged over each edge's carriers at 300 K", "program": "The DFT code and BoltzTraP2 26.3.1", "known_error": "We have no test on bands as narrow as its holes', whose masses depend strongly on the functional, and whose real carriers often hop as small polarons, while in our tests the electrons' masses of 12 semiconductors were 8% off HSE06's."}, "notes": ["A carrier's mass is the harmonic mean over directions.", "The distance to the next band is the least at one k-point, among the states within 0.1 eV of the edge.", "Coordinates of k are in the reciprocal axes of the conventional cell.", "The remaining notes are on the crystal's structure and ground state.", "The gap of a halide in r²SCAN+rVV10 is typically 25 to 35% too narrow, by our tests."], "values": {"electron_mass_mₑ": 0.43, "electron_masses_by_direction_mₑ": {"at 14° from a": 0.48, "across that direction": 0.41}, "electron_density_of_states_mass_mₑ": 0.43, "effective_density_of_conduction_states_at_300_K_per_cm3": 7e+18, "conduction_bottom_at": "Γ", "distance_to_the_next_conduction_band_eV": 0.78, "hole_mass_mₑ": 4.6, "hole_masses_by_direction_mₑ": {"at 19° from the normal to the ab plane": 2.4, "along b": 7.3, "at 19° from a": 9.5}, "hole_density_of_states_mass_mₑ": 8.1, "effective_density_of_valence_states_at_300_K_per_cm3": 5.8e+20, "valence_top_at": "near k = (0, 0.22, 0)", "distance_to_the_next_valence_band_eV": 0.0}, "structure": {"cell": {"a": 8.598, "b": 11.468, "c": 9.04, "beta": 111.7}, "sites": [["Rb", "4e", 0, 0.3462, 0.25], ["Mg", "4a", 0, 0, 0], ["Zn", "4e", 0, 0.6895, 0.25], ["Cl", "4e", 0, 0.0679, 0.25], ["Cl", "8f", 0.1097, 0.2008, 0.6047], ["Cl", "8f", 0.1929, 0.423, 0.9388]], "relaxed_in": "r²SCAN+rVV10", "starting_structure": "a calculated one from the Alexandria database"}, "ground_state": {"method": "r²SCAN+rVV10", "program": "dft", "energy_above_hull_meV_per_atom": 17, "magnetic_order": "none"}, "run_times": {"this_property": ["r²SCAN+rVV10 single point with band energies, 6 runs (16 atoms, 24 k-points): from 4 s (bands at 40 k-points) to 34 s (bands at 320 k-points) on 16 vCPUs, summing to 96 s.", "BoltzTraP2, band interpolation and Boltzmann transport (16 atoms, 9 bands, 604 irreducible k-points): 15 s on 4 vCPUs (AMD EPYC).", "Together these used 27 vCPU-minutes."]}}